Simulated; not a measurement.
{"formula": "LiZnBO3", "space_group": "P-1", "property": "infrared spectrum", "method": {"name": "r²SCAN, from the harmonic vibrations at Γ and the Born charges", "program": "dft", "known_error": "In our tests of r²SCAN on 200 measured infrared and Raman lines of 41 crystals, half of the frequencies were within 1.6% and nine in ten within 7%, soft ones worst, but no intensity was compared with a measurement."}, "notes": ["By symmetry, the optical modes are 36Ag, seen in Raman spectra alone; and 33Au, seen in infrared spectra alone.", "Only a few kinds of bond are examined in naming a mode's motion, so it may also stretch others.", "The lines are at their harmonic, transverse frequencies, and a negative one is imaginary. Stability away from Γ wasn't calculated. Intensities are areas, averaged over directions and for a mole of the formula as it's written. A relative one has the largest as 100, and is null where symmetry forbids the line. Only the main shares of the kinetic energy are given.", "The remaining notes are on the crystal's structure and ground state.", "The gap in r²SCAN is typically 20 to 30% too narrow, by our tests."], "caution": "Some of these results are doubtful; see the notes after them.", "values": {"infrared_active_lines": 33, "strongest_line_cm-1": 1255, "its_intensity_km_per_mol": 1223, "total_intensity_km_per_mol": 4019, "highest_polar_longitudinal_frequency_cm-1": 1398, "lines": [{"frequency_cm-1": -5, "symmetry": "Au", "relative_intensity": 6, "raman_active": false, "kinetic_energy": "Zn 79%, O 17%"}, {"frequency_cm-1": 58, "symmetry": "Ag", "relative_intensity": null, "raman_active": true, "kinetic_energy": "Zn 95%"}, {"frequency_cm-1": 91, "symmetry": "Ag", "relative_intensity": null, "raman_active": true, "kinetic_energy": "Zn 62%, O 31%"}, {"frequency_cm-1": 99, "symmetry": "Ag", "relative_intensity": null, "raman_active": true, "kinetic_energy": "Zn 74%, O 21%"}, {"frequency_cm-1": 112, "symmetry": "Au", "relative_intensity": 6, "raman_active": false, "kinetic_energy": "O 58%, Zn 27%", "motion": "shifts BO₃ groups"}, {"frequency_cm-1": 120, "symmetry": "Ag", "relative_intensity": null, "raman_active": true, "kinetic_energy": "Zn 58%, O 34%"}, {"frequency_cm-1": 146, "symmetry": "Ag", "relative_intensity": null, "raman_active": true, "kinetic_energy": "Zn 49%, O 39%"}, {"frequency_cm-1": 159, "symmetry": "Au", "relative_intensity": 0, "raman_active": false, "kinetic_energy": "Zn 54%, O 37%"}, {"frequency_cm-1": 162, "symmetry": "Ag", "relative_intensity": null, "raman_active": true, "kinetic_energy": "O 57%, Zn 28%"}, {"frequency_cm-1": 166, "symmetry": "Au", "relative_intensity": 1, "raman_active": false, "kinetic_energy": "O 49%, Zn 43%"}, {"frequency_cm-1": 176, "symmetry": "Au", "relative_intensity": 0, "raman_active": false, "kinetic_energy": "Zn 46%, O 40%"}, {"frequency_cm-1": 182, "symmetry": "Ag", "relative_intensity": null, "raman_active": true, "kinetic_energy": "O 62%, Zn 26%"}, {"frequency_cm-1": 199, "symmetry": "Au", "relative_intensity": 3, "raman_active": false, "kinetic_energy": "O 58%, Zn 28%"}, {"frequency_cm-1": 200, "symmetry": "Ag", "relative_intensity": null, "raman_active": true, "kinetic_energy": "O 80%"}, {"frequency_cm-1": 204, "symmetry": "Ag", "relative_intensity": null, "raman_active": true, "kinetic_energy": "O 61%, Zn 25%"}, {"frequency_cm-1": 225, "symmetry": "Ag", "relative_intensity": null, "raman_active": true, "kinetic_energy": "O 72%, Zn 17%"}, {"frequency_cm-1": 225, "symmetry": "Au", "relative_intensity": 0, "raman_active": false, "kinetic_energy": "O 67%, Zn 25%", "motion": "turns BO₃ groups"}, {"frequency_cm-1": 234, "symmetry": "Ag", "relative_intensity": null, "raman_active": true, "kinetic_energy": "O 53%, Zn 38%"}, {"frequency_cm-1": 243, "symmetry": "Au", "relative_intensity": 1, "raman_active": false, "kinetic_energy": "O 80%", "motion": "turns BO₃ groups"}, {"frequency_cm-1": 254, "symmetry": "Au", "relative_intensity": 0, "raman_active": false, "kinetic_energy": "O 83%", "motion": "turns BO₃ groups"}, {"frequency_cm-1": 265, "symmetry": "Ag", "relative_intensity": null, "raman_active": true, "kinetic_energy": "O 59%, Zn 29%"}, {"frequency_cm-1": 268, "symmetry": "Au", "relative_intensity": 2, "raman_active": false, "kinetic_energy": "Zn 47%, O 41%"}, {"frequency_cm-1": 284, "symmetry": "Ag", "relative_intensity": null, "raman_active": true, "kinetic_energy": "O 64%, Li 20%"}, {"frequency_cm-1": 296, "symmetry": "Ag", "relative_intensity": null, "raman_active": true, "kinetic_energy": "O 69%, Li 15%"}, {"frequency_cm-1": 312, "symmetry": "Au", "relative_intensity": 0, "raman_active": false, "kinetic_energy": "O 76%"}, {"frequency_cm-1": 327, "symmetry": "Au", "relative_intensity": 4, "raman_active": false, "kinetic_energy": "Li 77%, O 16%"}, {"frequency_cm-1": 336, "symmetry": "Ag", "relative_intensity": null, "raman_active": true, "kinetic_energy": "Li 50%, O 33%"}, {"frequency_cm-1": 392, "symmetry": "Ag", "relative_intensity": null, "raman_active": true, "kinetic_energy": "O 69%", "motion": "stretches Zn–O"}, {"frequency_cm-1": 399, "symmetry": "Au", "relative_intensity": 6, "raman_active": false, "kinetic_energy": "Li 61%, O 29%"}, {"frequency_cm-1": 405, "symmetry": "Ag", "relative_intensity": null, "raman_active": true, "kinetic_energy": "Li 79%, O 18%"}, {"frequency_cm-1": 409, "symmetry": "Au", "relative_intensity": 14, "raman_active": false, "kinetic_energy": "O 51%, Li 24%, Zn 16%", "motion": "stretches Zn–O"}, {"frequency_cm-1": 416, "symmetry": "Ag", "relative_intensity": null, "raman_active": true, "kinetic_energy": "O 64%, Zn 18%", "motion": "shifts BO₃ groups"}, {"frequency_cm-1": 422, "symmetry": "Au", "relative_intensity": 8, "raman_active": false, "kinetic_energy": "O 81%", "motion": "turns BO₃ groups"}, {"frequency_cm-1": 428, "symmetry": "Ag", "relative_intensity": null, "raman_active": true, "kinetic_energy": "Li 78%, O 19%"}, {"frequency_cm-1": 438, "symmetry": "Au", "relative_intensity": 12, "raman_active": false, "kinetic_energy": "Li 84%"}, {"frequency_cm-1": 439, "symmetry": "Ag", "relative_intensity": null, "raman_active": true, "kinetic_energy": "Li 71%, O 21%"}, {"frequency_cm-1": 448, "symmetry": "Au", "relative_intensity": 13, "raman_active": false, "kinetic_energy": "O 54%, Li 35%", "motion": "stretches Zn–O"}, {"frequency_cm-1": 462, "symmetry": "Ag", "relative_intensity": null, "raman_active": true, "kinetic_energy": "O 55%, Li 29%", "motion": "stretches Zn–O"}, {"frequency_cm-1": 471, "symmetry": "Ag", "relative_intensity": null, "raman_active": true, "kinetic_energy": "O 65%, Li 21%", "motion": "stretches Zn–O"}, {"frequency_cm-1": 478, "symmetry": "Au", "relative_intensity": 1, "raman_active": false, "kinetic_energy": "Li 45%, O 42%"}, {"frequency_cm-1": 485, "symmetry": "Au", "relative_intensity": 6, "raman_active": false, "kinetic_energy": "O 62%, Li 27%", "motion": "stretches Zn–O"}, {"frequency_cm-1": 493, "symmetry": "Au", "relative_intensity": 3, "raman_active": false, "kinetic_energy": "Li 75%, O 18%"}, {"frequency_cm-1": 498, "symmetry": "Ag", "relative_intensity": null, "raman_active": true, "kinetic_energy": "Li 56%, O 37%"}, {"frequency_cm-1": 510, "symmetry": "Au", "relative_intensity": 15, "raman_active": false, "kinetic_energy": "Li 75%, O 21%"}, {"frequency_cm-1": 538, "symmetry": "Ag", "relative_intensity": null, "raman_active": true, "kinetic_energy": "Li 87%"}, {"frequency_cm-1": 613, "symmetry": "Ag", "relative_intensity": null, "raman_active": true, "kinetic_energy": "O 80%", "motion": "bends BO₃ groups"}, {"frequency_cm-1": 615, "symmetry": "Au", "relative_intensity": 1, "raman_active": false, "kinetic_energy": "O 79%", "motion": "bends BO₃ groups"}, {"frequency_cm-1": 630, "symmetry": "Au", "relative_intensity": 0, "raman_active": false, "kinetic_energy": "O 84%", "motion": "bends BO₃ groups"}, {"frequency_cm-1": 640, "symmetry": "Ag", "relative_intensity": null, "raman_active": true, "kinetic_energy": "O 83%", "motion": "bends BO₃ groups"}, {"frequency_cm-1": 671, "symmetry": "Au", "relative_intensity": 10, "raman_active": false, "kinetic_energy": "O 53%, B 46%", "motion": "bends BO₃ groups"}, {"frequency_cm-1": 678, "symmetry": "Au", "relative_intensity": 3, "raman_active": false, "kinetic_energy": "O 78%, B 20%", "motion": "bends BO₃ groups"}, {"frequency_cm-1": 685, "symmetry": "Ag", "relative_intensity": null, "raman_active": true, "kinetic_energy": "O 90%", "motion": "bends BO₃ groups"}, {"frequency_cm-1": 693, "symmetry": "Ag", "relative_intensity": null, "raman_active": true, "kinetic_energy": "O 81%, B 15%", "motion": "bends BO₃ groups"}, {"frequency_cm-1": 696, "symmetry": "Au", "relative_intensity": 6, "raman_active": false, "kinetic_energy": "O 71%, B 26%", "motion": "bends BO₃ groups"}, {"frequency_cm-1": 710, "symmetry": "Ag", "relative_intensity": null, "raman_active": true, "kinetic_energy": "B 64%, O 35%", "motion": "bends BO₃ groups"}, {"frequency_cm-1": 728, "symmetry": "Au", "relative_intensity": 2, "raman_active": false, "kinetic_energy": "B 71%, O 27%", "motion": "bends BO₃ groups"}, {"frequency_cm-1": 758, "symmetry": "Ag", "relative_intensity": null, "raman_active": true, "kinetic_energy": "B 71%, O 27%", "motion": "bends BO₃ groups"}, {"frequency_cm-1": 936, "symmetry": "Au", "relative_intensity": 0, "raman_active": false, "kinetic_energy": "O 99%", "motion": "stretches B–O symmetrically"}, {"frequency_cm-1": 948, "symmetry": "Au", "relative_intensity": 0, "raman_active": false, "kinetic_energy": "O 98%", "motion": "stretches B–O symmetrically"}, {"frequency_cm-1": 949, "symmetry": "Ag", "relative_intensity": null, "raman_active": true, "kinetic_energy": "O 99%", "motion": "stretches B–O symmetrically"}, {"frequency_cm-1": 953, "symmetry": "Ag", "relative_intensity": null, "raman_active": true, "kinetic_energy": "O 98%", "motion": "stretches B–O symmetrically"}, {"frequency_cm-1": 1215, "symmetry": "Ag", "relative_intensity": null, "raman_active": true, "kinetic_energy": "B 74%, O 26%", "motion": "stretches B–O antisymmetrically"}, {"frequency_cm-1": 1220, "symmetry": "Au", "relative_intensity": 87, "raman_active": false, "kinetic_energy": "B 74%, O 26%", "motion": "stretches B–O antisymmetrically"}, {"frequency_cm-1": 1243, "symmetry": "Ag", "relative_intensity": null, "raman_active": true, "kinetic_energy": "B 74%, O 26%", "motion": "stretches B–O antisymmetrically"}, {"frequency_cm-1": 1255, "symmetry": "Au", "relative_intensity": 100, "raman_active": false, "kinetic_energy": "B 75%, O 25%", "motion": "stretches B–O antisymmetrically"}, {"frequency_cm-1": 1260, "symmetry": "Ag", "relative_intensity": null, "raman_active": true, "kinetic_energy": "B 73%, O 27%", "motion": "stretches B–O antisymmetrically"}, {"frequency_cm-1": 1281, "symmetry": "Au", "relative_intensity": 5, "raman_active": false, "kinetic_energy": "B 73%, O 27%", "motion": "stretches B–O antisymmetrically"}, {"frequency_cm-1": 1295, "symmetry": "Ag", "relative_intensity": null, "raman_active": true, "kinetic_energy": "B 72%, O 27%", "motion": "stretches B–O antisymmetrically"}, {"frequency_cm-1": 1332, "symmetry": "Au", "relative_intensity": 10, "raman_active": false, "kinetic_energy": "B 72%, O 28%", "motion": "stretches B–O antisymmetrically"}]}, "structure": {"cell": {"a": 5.06, "b": 6.006, "c": 7.989, "alpha": 103.46, "beta": 89.96, "gamma": 90.47}, "sites": [["Li", "2i", 0.1733, 0.2723, 0.1029], ["Li", "2i", 0.1774, 0.9693, 0.7738], ["Zn", "2i", 0.322, 0.1551, 0.4204], ["Zn", "2i", 0.3426, 0.4618, 0.7829], ["B", "2i", 0.1737, 0.6641, 0.4133], ["B", "2i", 0.3341, 0.8368, 0.0759], ["O", "2i", 0.0983, 0.3253, 0.5988], ["O", "2i", 0.2007, 0.9965, 0.1973], ["O", "2i", 0.2004, 0.7343, 0.9273], ["O", "2i", 0.3, 0.8345, 0.5346], ["O", "2i", 0.3064, 0.4901, 0.3045], ["O", "2i", 0.4034, 0.2128, 0.9025]], "relaxed_in": "r²SCAN", "starting_structure": "a calculated one from the Materials Cloud three-dimensional crystals database, as copied in the data set Massive Atomic Diversity"}, "ground_state": {"method": "r²SCAN", "program": "dft", "energy_above_hull_meV_per_atom": 0, "magnetic_order": "none"}, "notes_on_the_results": {"notes": ["The second strongest line, at 1220 cm⁻¹, is 87% as strong as the strongest, so a small error could make them change places.", "The Born charges, as means over directions and each element's atoms, are 1.06 for Li, 2.08 for Zn, 2.13 for B and −1.76 for O. A line's dipole needn't follow from the mean Born charges, since their principal values run from 0.82 to 3.09 for B and from −2.87 to −1.06 for O.", "The lowest vibration at Γ, at 5i cm⁻¹, is too near zero to tell whether the crystal would distort."]}, "run_times": {"this_property": ["r²SCAN DFPT Γ-point phonons, permittivity and Born charges with their ground state (24 atoms, 48 k-points, further k-points of its own for the field's response): 71 s on 16 vCPUs (Intel Xeon)."]}}